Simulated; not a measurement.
{"formula": "Zn2FeWO6", "space_group": "P1", "property": "effective masses", "method": {"name": "r²SCAN+U without spin–orbit coupling or phonons, as the bare bands' conductivity masses, averaged over each edge's carriers at 300 K", "program": "The DFT code and BoltzTraP2 26.3.1"}, "notes": ["A carrier's mass is the harmonic mean over directions.", "The distance to the next band is the least at one k-point, among the states within 0.1 eV of the edge.", "Spin–orbit coupling on its heavy atoms can change the masses markedly.", "The moments are held in their order, which a real crystal may have lost at 300 K. Another order, even of nearly the same energy, can halve or double a heavy mass.", "Values are capped at 50 mₑ. A heavier mass is only rough, and the interpolation's noise can make it far too light.", "These masses can depend strongly on the U, and with the same U two codes differed by a quarter in one of our tests. Real carriers in such a crystal may hop as small polarons, which are left out.", "The remaining notes are on the crystal's structure and ground state.", "In our tests on oxides, the gap in r²SCAN with a U missed measured ones by 0.5 eV on average, and was about as often too wide as too narrow.", "r²SCAN+U can choose the wrong magnetic order, or give one to a crystal that really has none."], "caution": "Some of these results are doubtful; see the notes after them.", "values": {"electron_mass_mₑ": 1.8, "electron_masses_by_direction_mₑ": {"at 10° from [110]": 1.1, "at 9° from [1−10]": 1.4, "normal to the ab plane": 23}, "electron_density_of_states_mass_mₑ": 2.8, "effective_density_of_conduction_states_at_300_K_per_cm3": 1.2e+20, "distance_to_the_next_conduction_band_of_its_spin_eV": 0.07, "hole_mass_mₑ": 34, "hole_masses_by_direction_mₑ": {"at 15° from b": 15, "at 17° from a": "over 50", "at 8° from the normal to the ab plane": "over 50"}, "hole_density_of_states_mass_mₑ": 16, "effective_density_of_valence_states_at_300_K_per_cm3": 1.7e+21, "distance_to_the_next_valence_band_of_its_spin_eV": 1.01}, "structure": {"cell": {"a": 5.173, "b": 5.198, "c": 5.505, "alpha": 91.32, "beta": 117.14, "gamma": 119.27}, "sites": [["Zn", "1a", 0, 0, 0], ["Zn", "1a", 0.0673, 0.534, 0.6097], ["Fe", "1a", 0.485, 0.2409, 0.736], ["W", "1a", 0.4946, 0.748, 0.2449], ["O", "1a", 0.0117, 0.6405, 0.9567], ["O", "1a", 0.3155, 0.3617, 0.9542], ["O", "1a", 0.3262, 0.4987, 0.4425], ["O", "1a", 0.5921, 0.9462, 0.965], ["O", "1a", 0.6052, 0.113, 0.4529], ["O", "1a", 0.9393, 0.8259, 0.4436]], "relaxed_in": "r²SCAN+U (U = 2.5 eV on Fe and 3 eV on W)", "starting_structure": "a calculated one from the Alexandria database"}, "ground_state": {"method": "r²SCAN+U", "program": "dft", "energy_above_hull_meV_per_atom": 64, "magnetic_order": "antiferromagnetic"}, "notes_on_the_results": {"notes": ["Holes: 14.7 mₑ at 15° from b, 67 at 17° from a and 200 at 8° from the normal to the ab plane, with a harmonic mean of 34.0. Their density-of-states mass, with all bands and valleys, is 16.3 mₑ. At the edge's own wavevector, the next band of its spin lies 1.17 eV lower. Among the states within 0.1 eV of the edge, that vertical distance falls to about 1.01 eV.", "The magnetic cell is twice as large as the crystal's primitive cell. That folds the bands, so the next band can be the same one, brought from another wavevector."], "on_the_method": {"known_error": "We have no test on magnets or on bands as narrow as its holes', whose masses depend strongly on the functional and the U, and whose real carriers often hop as small polarons."}}, "run_times": {"this_property": ["r²SCAN+U single point with band energies, 5 runs (20 atoms, 196 k-points, spin-polarised): from 54 s (bands at 132 k-points) to 95 s (bands at 320 k-points) on 16 vCPUs (AMD EPYC), summing to 6.9 min.", "BoltzTraP2, band interpolation and Boltzmann transport (20 atoms, 10 bands, 654 irreducible k-points): 12 s on 4 vCPUs (Intel Xeon).", "Together these used 1.8 vCPU-hours."]}}